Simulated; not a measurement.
{"reaction": "[RuF₂(OH)₃(H₂O)]⁻ + e⁻ ⇌ [RuF₂(OH)₃(H₂O)]²⁻", "what": "Reduction of Ru(IV) with 2 × fluoride, at a net charge of −1, to Ru(III), with no proton", "ligand": {"name": "fluoride", "as_a_neutral_molecule": "HF", "SMILES_without_its_movable_protons,_and_with_its_donors_numbered": "[F-:1]"}, "about": "An equilibrium in water at 25 °C and infinite dilution, of the sort that decides what wet etches, cleans and polishes dissolve and keep in solution. A complex here has one central atom, and is given in its lowest form found, with whatever number of bound waters that has. Ions and ligands are crossed to fill series, so many of these species would really precipitate, polymerise or react further, or form too slowly to be seen, and none of that is considered.", "series": ["Reduction of M(IV) with 2 × fluoride, at a net charge of −1, to M(III), with no proton", "Reduction of Ru(IV) with 2 × L, at a net charge of −1, to Ru(III), with no proton", "Reduction of Ru(IV) with n × fluoride, at a net charge of −1, to Ru(III), with no proton", "Reduction of Ru(IV) with 2 × fluoride, at a net charge of q, to Ru(III), with no proton"], "method": {"solvent": "There are two models of the water, both inside a continuum. The fuller one gives each solute 12 explicit outer waters, beyond any that are bound to its centre. The other has no outer waters. The continuum has no hydrogen bonds, and hydrates small or highly charged ions too weakly, so without outer waters a reaction that neutralises charge is often too favourable by many powers of ten.", "structures": "The learned potential OrbMol-v2, with a cheap continuum and corrections from DFT, searched the number of bound waters, the donors, the protons' places, the shape and the conformation. The lowest forms were then relaxed in B3LYP-D4 by PySCF, in C-PCM water with SMD's radii, with def2-SVP on H to F, def2-TZVP on heavier atoms (less the main groups' f functions), and diffuse functions on N, chalcogens and halogens. They were ranked by their free energy in ωB97M-V, the main method, less 8 kJ/mol for each bound water, which is our estimate of its gain from outer waters. The lowest was given outer waters, as were any close second and any likely form with one or two more bound waters, which may last only among outer ones. The lowest of those was then taken, by that method and the potential's vibrations, or by DFT's own where those were in doubt. It's used in every method. The model with no outer waters uses the form from which that cluster was begun, which needn't be its own lowest. Except under its clusters, a species is described below as it is with no outer waters.", "outer_waters": "The learned potential searched about 250 arrangements of the outer waters on that form, and B3LYP-D4 relaxed the whole of the likeliest cluster in which the solute keeps its protons and ligands. Its vibrations are from one-sided differences of DFT's forces, less the potential's estimate of their anharmonic error. A solute X has the chemical potential of X(H₂O)₁₂, less that of (H₂O)₁₂ at a twelfth of the liquid's concentration. One minimum so stands for the liquid's many arrangements. Bound waters may come off as it relaxes, which leaves more than 12 outer ones, and those further ones are subtracted at water's own chemical potential. The solute's conformation isn't searched again among the waters, so it may keep an inner hydrogen bond that they would really open. A free ligand, or an ion with only water's ligands, usually has the mean of two or three independent searches. Any CCSD(T) value with outer waters is ωB97M-V's, plus what CCSD(T) changes in the reaction without them, in which each proton is for this counted as H₃O⁺ less H₂O. There is none if a species has another form among the waters.", "free_energies": "All methods share the terms for nuclear motion: a rigid rotor with B3LYP-D4's unscaled harmonic vibrations, from differences of its forces, with Grimme's free-rotor entropy for modes under about 100 cm⁻¹. Small imaginary wavenumbers, which waters' nearly free turns often give, count as real. The terms include the spin's multiplicity and the symmetry number, which for a complex and its clusters is that of its donors on the nearest ideal polyhedron, halved if it's chiral and its ligand isn't. A linear complex has the whole molecule's, if that is larger. Other forms, conformers and orbital degeneracy aren't counted. Solutes are at 1 mol/L, and water is the pure liquid.", "stand_ins": "So it searched again, with a closed-shell element standing in for the centre, for the forms and outer waters of [RuF₂(OH)₃(H₂O)]⁻, and for the forms and outer waters of [RuF₂(OH)₃(H₂O)]²⁻. DFT relaxed both results with the real element, and the second was taken if it was clearly lower or a new form.", "energies": "Final energies are single points by PySCF, in the def2-TZVPD basis with density fitting, in SMD's continuum of water at 25 °C, with SMD18's radii for Br and I and at least 2 Å for each metal. Elements past Kr have def2's scalar-relativistic core potentials, and there is no other relativity, no spin–orbit coupling and no counterpoise correction. The second continuum is C-PCM, with 1.2 times the van der Waals radii (1.32 Å for H, and at least 2.4 Å for metals) and no surface tensions. The values in a vacuum are on the same structures. There most ions with two or more negative charges don't bind their last electrons, which only the basis holds in. Open shells are unrestricted. Several fillings of the centre's open shell were tried where its levels lie close. ", "water": "With outer waters, a water molecule's chemical potential is the step from (H₂O)₁₂ to (H₂O)₁₃, by the means of about 16 searches of each. Without them, it's that of one molecule in the continuum, at 55.34 mol/L.", "protons": "With outer waters, the proton's chemical potential is calculated, as the step from (H₂O)₁₂ to H⁺(H₂O)₁₂. Without them it isn't calculated: its hydration free energy is −1112.5 kJ/mol, which Tissandier and colleagues derived from measurements (as given by Kelly, Cramer and Truhlar, J. Phys. Chem. B 111, 408).", "electrons": "The electron is at the standard hydrogen electrode, with H₂ gas at 1 bar calculated in the same method.", "properties": "Charges, spins and Wiberg's bond orders are of ωB97M-V's orbitals in SMD, in intrinsic atomic orbitals that are built on the free atoms' Hartree–Fock orbitals. The frontier levels are that calculation's too, where the lowest empty one is often a diffuse state, and the dipole is about the centre of mass.", "tests": "Of 464 species that were searched again with twice the starts, 13 came out over 14 kJ/mol lower with outer waters, which is 2.5 powers of ten in a constant, and 13 as much higher. The largest fall was 25 kJ/mol. Of 925 searches of outer waters on ions that had several, 1 ended over 25 kJ/mol above their middle one, or the lower of two. Such a stray is left out, but wouldn't be noticed in a complex with a ligand, which nearly always has only one. In 189 reactions with no outer waters, ωB97M-V/def2-QZVPPD was 2.9 kJ/mol from the main method on average (4.2% of their free energies' mean size). In 189 reactions with no outer waters, ωB97M-V by Psi4 was 0.9 kJ/mol from the main method on average (1.3% of their free energies' mean size).", "runs": "The runs below include those on rival forms, whose warnings needn't apply to the forms that are used."}, "results": [{"model": "with 12 outer waters", "equation": "[RuF₂(OH)₃(H₂O)]⁻ + e⁻ ⇌ [RuF₂(OH)₃(H₂O)]²⁻", "known_error": "Against 76 potentials that were measured, or follow from measured constants, ωB97M-V's values with 12 outer waters were 0.20 V off on average (34% of their mean size), with a mean error of +0.12. The other methods' average misses were: PBE0-D3(BJ) 0.19, r²SCAN-D4 0.31, CCSD(T) 0.08 (on 12). Between like-charged cases that differ only in the ion or the ligand, the 104 changes were off by 35% of their measured mean size, and 96% of the 83 of 0.2 V or more had the right sign. Within one oxidation state, the 46 changes were off by 14% of their measured mean size, and 100% of the 35 of 0.2 V or more had the right sign. The check of ωB97M-V, whose marks were 0.3 V, 50% and 85%, was passed. For the 4 with this case's charges, the mean error was +0.44. Too few have this ion or this ligand to give an error for those.", "scatter": "Independent searches of one solute's outer waters scatter by about 6 kJ/mol, which here is a standard deviation of about 0.08 in the value.", "standard potential against the hydrogen electrode, in V": {"ωB97M-V": 0.39, "PBE0-D3(BJ)": 0.14, "r²SCAN-D4": -0.21}, "agreement": "The 3 methods differ in sign, and span 0.60, or 154% of ωB97M-V's value. They share the structures and the model of the water, whose errors aren't in that spread."}, {"model": "with no outer waters", "equation": "[RuF₂(OH)₃(H₂O)]⁻ + e⁻ ⇌ [RuF₂(OH)₃(H₂O)]²⁻", "known_error": "Against 76 potentials that were measured, or follow from measured constants, ωB97M-V's values with no outer waters were 0.47 V off on average (83% of their mean size), with a mean error of +0.43. The other methods' average misses were: PBE0-D3(BJ) 0.36, r²SCAN-D4 0.27, LC-ωPBE-D3(BJ) 0.44, CCSD(T) 0.29 (on 12). Between like-charged cases that differ only in the ion or the ligand, the 104 changes were off by 29% of their measured mean size, and 99% of the 83 of 0.2 V or more had the right sign. Within one oxidation state, the 46 changes were off by 18% of their measured mean size, and 100% of the 35 of 0.2 V or more had the right sign. The check of ωB97M-V, whose marks were 0.3 V, 50% and 85%, was missed. For the 4 with this case's charges, the mean error was +0.18. Too few have this ion or this ligand to give an error for those.", "standard potential against the hydrogen electrode, in V": {"ωB97M-V": -0.11, "PBE0-D3(BJ)": -0.61, "r²SCAN-D4": -0.97, "LC-ωPBE-D3(BJ)": -0.4}, "agreement": "The 4 methods agree in sign, and span 0.86, or 782% of ωB97M-V's value. They share the structures and the model of the water, whose errors aren't in that spread.", "in_another_continuum": {"ωB97M-V in C-PCM": -0.39}}], "free_energy's_parts_kJ_per_mol, with H₂ as the reductant": {"ωB97M-V energy in a vacuum": 1801.6, "ωB97M-V SMD solvation": -649.6, "the protons' cited hydration": -1112.5, "B3LYP-D4 nuclear motion, with spin and symmetry": -28.4, "total with no outer waters": 11.1, "ωB97M-V change to the model with outer waters": -48.6, "total with 12 outer waters": -37.5}, "species": [{"species": "[RuF₂(OH)₃(H₂O)]⁻", "spin": "triplet", "spins_tried": ["triplet", "singlet"], "ωB97M-V_⟨S²⟩": 2.009, "coordination_number": 6, "shape": "octahedral", "opposite_each_other": ["F and OH", "F and OH", "H₂O and OH"], "bonds_to_the_centre": [{"donor": "F", "B3LYP-D4_lengths_Å": [1.962, 2.009], "ωB97M-V_bond_orders": [0.44, 0.37]}, {"donor": "OH", "B3LYP-D4_lengths_Å": [1.926, 1.933, 1.947], "ωB97M-V_bond_orders": [0.69, 0.69, 0.66]}, {"donor": "H₂O", "B3LYP-D4_lengths_Å": [2.166], "ωB97M-V_bond_orders": [0.24]}], "ωB97M-V_charges_e": {"Ru": 1.73, "F, on average": -0.7, "OH, on average": -0.5, "H₂O": 0.16}, "ωB97M-V_spin_on_the_centre": 1.65, "most_positive_proton": {"on": "O", "ωB97M-V_charge_e": 0.439, "B3LYP-D4_bond_length_Å": 0.973}, "ωB97M-V_levels_eV": {"highest filled": -9.23, "lowest empty": -0.481}, "ωB97M-V_dipole_D": 7.25, "ωB97M-V_SMD_solvation_energy_kJ_per_mol": -338.6, "B3LYP-D4_zero_point_energy_kJ_per_mol": 180.7, "symmetry_number": 1, "searched": {"relaxations by the learned potential": 528, "constitutions ranked by DFT": 29, "forms that DFT began to relax": 27}, "other_forms": [{"form": "[RuF₂(OH)₃]⁻", "spin": "singlet", "shape": "trigonal bipyramidal", "donors": {"F": 2, "OH": 3}, "free_energy_above_it_with_no_outer_waters_kJ_per_mol": {"ωB97M-V": 16.8, "PBE0-D3(BJ)": 21.6, "r²SCAN-D4": 35.5, "LC-ωPBE-D3(BJ)": 27.4}}], "B3LYP-D4_harmonic_wavenumbers_cm⁻¹": "99 131 172 184 196 208 223 236 241 249 265 335 342 370 448 470 532 546 570 611 701 835 927 950 1588 3728 3739 3746 3764 3802", "B3LYP-D4_atoms_Å": "Ru 0.000 0.000 0.000; F -0.130 -0.608 1.911; F 0.442 -1.845 -0.501; O 1.870 0.432 0.228; O 0.086 0.598 -1.851; O -2.052 -0.594 -0.358; O -0.637 1.716 0.599; H 2.107 0.240 1.151; H -0.625 2.360 -0.128; H -2.478 -0.103 -1.081; H 0.982 0.917 -2.049; H -2.634 -0.484 0.413", "its_clusters_with_outer_waters": [{"hydrogen_bonds_given_to_the_outer_waters": 5, "hydrogen_bonds_taken_from_them": 9, "ωB97M-V_charge_on_them_e": -0.26, "B3LYP-D4_bonds_to_the_centre_Å": {"F": [1.96, 2.042], "OH": [1.923, 1.954, 1.962], "H₂O": [2.082]}, "ωB97M-V_chemical_potential_less_that_with_no_outer_waters_kJ_per_mol": -24.6}], "the_first_cluster's_B3LYP-D4_atoms_Å": "Ru 0.000 0.000 0.000; F 0.053 0.103 2.039; F -0.023 -1.946 0.236; O 1.950 0.028 -0.114; O -0.053 -0.238 -1.947; O -2.080 -0.049 0.069; O -0.100 1.919 -0.068; H 2.354 0.072 0.780; H 0.722 2.316 -0.435; H -2.569 0.268 -0.754; H 0.811 -0.585 -2.252; H -2.511 0.423 0.836; O -2.058 -3.655 -3.306; H -1.890 -4.072 -4.165; H -2.062 -2.683 -3.491; O 2.364 2.440 -1.329; H 3.057 2.979 -0.920; H 2.445 1.540 -0.928; O -1.756 3.086 -1.962; H -1.295 2.728 -1.168; H -1.087 2.906 -2.659; O -3.254 1.327 2.050; H -2.661 2.125 2.050; H -4.138 1.645 1.814; O -3.378 0.864 -2.034; H -3.010 0.277 -2.733; H -2.869 1.709 -2.116; O -1.369 3.256 1.917; H -0.859 2.818 1.188; H -1.649 4.109 1.553; O -1.982 -0.930 -3.610; H -1.225 -0.692 -2.998; H -1.705 -0.638 -4.492; O -1.988 -0.640 3.637; H -2.634 -0.016 3.254; H -1.188 -0.456 3.097; O 0.426 2.067 -3.424; H 0.180 1.239 -2.948; H 1.165 2.401 -2.881; O 2.637 -1.155 -2.428; H 2.595 -0.753 -1.526; H 3.111 -0.504 -2.967; O 2.630 0.178 2.650; H 1.645 0.195 2.612; H 2.887 1.075 2.910; O 0.207 -3.908 -1.652; H 0.123 -3.180 -1.003; H -0.584 -3.824 -2.228"}, {"species": "[RuF₂(OH)₃(H₂O)]²⁻", "spin": "doublet", "spins_tried": ["doublet", "quartet"], "ωB97M-V_⟨S²⟩": 0.753, "coordination_number": 6, "shape": "octahedral", "opposite_each_other": ["F and OH", "F and OH", "H₂O and OH"], "bonds_to_the_centre": [{"donor": "F", "B3LYP-D4_lengths_Å": [2.058, 2.065], "ωB97M-V_bond_orders": [0.33, 0.33]}, {"donor": "OH", "B3LYP-D4_lengths_Å": [1.996, 2.003, 2.058], "ωB97M-V_bond_orders": [0.56, 0.55, 0.47]}, {"donor": "H₂O", "B3LYP-D4_lengths_Å": [2.206], "ωB97M-V_bond_orders": [0.22]}], "ωB97M-V_charges_e": {"Ru": 1.37, "F, on average": -0.77, "OH, on average": -0.65, "H₂O": 0.13}, "ωB97M-V_spin_on_the_centre": 0.89, "most_positive_proton": {"on": "O", "ωB97M-V_charge_e": 0.429, "B3LYP-D4_bond_length_Å": 0.972}, "ωB97M-V_levels_eV": {"highest filled": -7.374, "lowest empty": 0.933}, "ωB97M-V_dipole_D": 6.76, "ωB97M-V_SMD_solvation_energy_kJ_per_mol": -988.2, "B3LYP-D4_zero_point_energy_kJ_per_mol": 173.6, "symmetry_number": 1, "searched": {"relaxations by the learned potential": 528, "constitutions ranked by DFT": 27, "forms that DFT began to relax": 28}, "other_forms": [{"form": "[RuF₂(OH)₃]²⁻", "spin": "quartet", "shape": "square pyramidal", "donors": {"F": 2, "OH": 3}, "free_energy_above_it_with_no_outer_waters_kJ_per_mol": {"ωB97M-V": 42.8, "PBE0-D3(BJ)": 23.4, "r²SCAN-D4": 23.5, "LC-ωPBE-D3(BJ)": 27.1}}], "B3LYP-D4_harmonic_wavenumbers_cm⁻¹": "3i 104 132 145 168 186 189 207 221 226 227 292 329 333 378 396 468 476 515 526 618 798 829 839 1591 3735 3740 3757 3782 3808", "B3LYP-D4_atoms_Å": "Ru 0.000 0.000 0.000; F -0.723 1.719 -0.869; F -1.923 -0.363 0.661; O 0.483 0.985 1.740; O -0.497 -1.099 -1.847; O 1.813 0.396 -0.736; O 0.613 -1.715 0.834; H 0.950 -1.527 1.724; H 0.225 1.911 1.623; H 0.298 -1.308 -2.365; H 2.318 0.867 -0.054; H -1.033 -0.541 -2.436", "its_clusters_with_outer_waters": [{"hydrogen_bonds_given_to_the_outer_waters": 5, "hydrogen_bonds_taken_from_them": 11, "ωB97M-V_charge_on_them_e": -0.72, "B3LYP-D4_bonds_to_the_centre_Å": {"F": [2.069, 2.075], "OH": [1.989, 1.99, 2.072], "H₂O": [2.179]}, "ωB97M-V_chemical_potential_less_that_with_no_outer_waters_kJ_per_mol": -80.3}], "the_first_cluster's_B3LYP-D4_atoms_Å": "Ru 0.000 0.000 0.000; F -0.372 1.779 -0.990; F -1.949 0.178 0.691; O 0.669 1.030 1.669; O -0.646 -1.112 -1.759; O 1.846 -0.059 -0.737; O 0.182 -1.738 0.952; H 0.558 -1.601 1.843; H 0.000 1.688 1.922; H 0.150 -1.507 -2.200; H 2.492 0.271 -0.088; H -1.066 -0.478 -2.394; O 3.276 3.448 -0.850; H 3.313 2.863 -0.058; H 3.048 2.836 -1.587; O 1.785 -2.154 -2.395; H 1.611 -2.894 -1.769; H 2.019 -1.402 -1.791; O -3.856 -0.219 -1.103; H -3.690 -1.171 -1.271; H -3.199 -0.017 -0.392; O 1.066 -3.888 -0.332; H 0.265 -4.384 -0.558; H 0.736 -3.091 0.178; O 3.138 1.707 1.283; H 3.616 1.711 2.125; H 2.165 1.524 1.505; O -1.982 2.401 2.121; H -2.057 1.556 1.611; H -2.303 2.184 3.008; O 0.591 4.175 -0.327; H 0.194 3.298 -0.538; H 1.547 4.035 -0.501; O 2.419 1.584 -2.764; H 3.134 1.153 -3.256; H 2.169 0.932 -2.048; O -2.086 -3.106 1.347; H -1.238 -2.588 1.223; H -1.799 -3.993 1.608; O 1.158 -0.741 3.526; H 0.393 -0.798 4.117; H 0.937 0.006 2.883; O -2.010 0.928 -2.906; H -2.777 0.607 -2.377; H -1.458 1.416 -2.249; O -2.780 -2.869 -1.333; H -2.636 -3.048 -0.375; H -1.984 -2.347 -1.572"}], "run_times": ["a search by a learned potential (OrbMol-v2, with a cheap continuum), with single points and forces by B3LYP-D4 in C-PCM water in PySCF, 4 runs (12 to 15 atoms): 135 to 223 s each on 8 vCPUs (AMD EPYC).", "relaxation of the likeliest forms by B3LYP-D4 in C-PCM water, in PySCF, 8 runs (12 atoms): 132 to 855 s each on 8 vCPUs (AMD EPYC, Intel Xeon).", "a search by a learned potential (OrbMol-v2, with a cheap continuum and a closed-shell stand-in for the centre), with single points and forces by B3LYP-D4 in C-PCM water in PySCF, 4 runs (12 atoms): 119 to 211 s each on 8 vCPUs (AMD EPYC, Intel Xeon).", "a search by a learned potential (OrbMol-v2, with a cheap continuum), with single points by B3LYP-D4 in C-PCM water in PySCF (3 atoms): 18 s on 8 vCPUs (AMD EPYC).", "relaxation of the likeliest forms by B3LYP-D4 in C-PCM water, in PySCF (3 atoms): 17 s on 4 vCPUs (AMD EPYC).", "vibrations by B3LYP-D4 in C-PCM water, in PySCF, 4 runs (2 to 9 atoms): 5 to 169 s each on 4 vCPUs (AMD EPYC).", "def2-TZVPD single points in PySCF, in four functionals in SMD water, and in ωB97M-V also in C-PCM and a vacuum, 17 runs (2 to 12 atoms): 5 to 513 s each on 4 vCPUs (AMD EPYC, Intel Xeon).", "vibrations by B3LYP-D4 in C-PCM water, in PySCF, 2 runs (12 atoms): 105 to 118 s each on 16 vCPUs (AMD EPYC).", "a search of outer waters by a learned potential (OrbMol-v2, with a cheap continuum), 2 runs (48 atoms): 747 to 842 s each on 32 vCPUs (AMD EPYC).", "relaxation with outer waters by B3LYP-D4 in C-PCM water, in PySCF, 4 runs (48 atoms): 772 to 1,945 s each on 16 vCPUs (AMD EPYC, Intel Xeon).", "a search of outer waters by a learned potential (OrbMol-v2, with a cheap continuum), with a closed-shell stand-in for the centre, 2 runs (48 atoms): 1,041 to 1,312 s each on 32 vCPUs (AMD EPYC).", "vibrations with outer waters by B3LYP-D4 in C-PCM water, in PySCF, 4 runs (48 atoms): 1,514 to 2,146 s each on 32 vCPUs (AMD EPYC).", "def2-TZVPD single points in PySCF, in three functionals in SMD water, 2 runs (48 atoms): 1,018 to 1,395 s each on 16 vCPUs (AMD EPYC).", "relaxation by B3LYP-D4 in C-PCM water, in PySCF (2 atoms): 17 s on 4 vCPUs (AMD EPYC)."]}